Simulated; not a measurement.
{"formula": "MnCo6As4", "space_group": "P-6m2", "property": "Bader charges", "method": {"name": "r²SCAN, with Bader's analysis of the density", "program": "our DFT code", "known_error": "In our tests on over 100 crystals, our DFT code's and VASP's mean charges of an element differed by 0.01 e in the median, and by about 0.3 e at most, in perchlorates, where our DFT code's match a calculation with all the electrons."}, "notes": ["Sites are numbered by element in the order of the structure's list, and are given only where an element's atoms differ by 0.05 e or more.", "A Bader charge is not an oxidation state: in a salt it's usually smaller, and in an alloy it also counts how the atoms share the space.", "Our own script averages the atoms' charges, and gives any maximum of the density on a bond between two like atoms of a non-metal or metalloid to those atoms.", "Electrons between the atoms, as in an electride, count as an atom's unless the density has a maximum there.", "The remaining notes are on the crystal's structure and ground state.", "r²SCAN puts the magnetic metals Cr, Fe and Co too low in energy beside many of their compounds, so one that has been made can seem unstable, most of all where that element is among its competing phases.", "A non-collinear magnetic order, of which none was calculated, may be lower.", "r²SCAN can give a metal moments that are too large, or that the real one lacks, and can choose the wrong order."], "caution": "The crystal's structure or ground state is in some doubt; see the notes after the results.", "structure": {"cell": {"a": 6.803, "c": 3.469}, "sites": [["Mn", "1a", 0, 0, 0], ["Co", "3j", 0.5349, 0.4651, 0], ["Co", "3k", 0.1989, 0.8011, 0.5], ["As", "1c", "1/3", "2/3", 0], ["As", "3k", 0.8168, 0.1832, 0.5]], "relaxed_in": "r²SCAN", "starting_structure": "a calculated one from the Alexandria database"}, "values": {"mean_charges_e": {"Mn": 1.01, "Co": 0.13, "As": -0.45}, "charges_of_unlike_sites_e": {"Co1": 0.21, "Co2": 0.05}, "mean_basin_volumes_Å3": {"Mn": 11.7, "Co": 10.9, "As": 15.5}}, "ground_state": {"method": "r²SCAN", "program": "our DFT code", "energy_above_hull_meV_per_atom": 78, "magnetic_order": "ferromagnetic", "kind_of_order_is_decided_in_this_method": false}, "notes_on_the_results": {"notes": ["The remaining notes are on the crystal's structure and ground state.", "The magnetic order is undecided, since the lowest states are too close to rank with confidence."]}, "run_times": {"this_property": ["Our DFT code, r²SCAN single point with Bader charges (11 atoms, 896 k-points, spin-polarised): 96 s on 16 vCPUs (AMD EPYC)."]}}